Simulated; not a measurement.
{"formula": "Co(HSeO3)2·2H2O", "space_group": "P2_1/c", "property": "magnetic ordering temperature, exchange couplings and magnons", "method": {"name": "r²SCAN+U+rVV10 (U = 2.3 eV on Co) fit to collinear orders' energies, with a classical Monte Carlo", "program": "The DFT code and UppASD 6.0.2", "known_error": "On oxides and fluorides with a U it was mostly too low, and came within a quarter of the measured ordering temperature for 7 of 9 in our first test but only 1 of 11 in a second, where it gave 0.1 to 2 times the measured one, and it was far too high for a ferromagnetic iodide."}, "notes": ["These values belong to the calculated collinear order, which may well not be the real one, and another order would have others.", "The couplings are from the energies of collinear orders, with the relaxed crystal held. 17 runs were made, in cells of up to 68 atoms. The k-meshes have 18 to 30 points.", "The model leaves out anisotropy, which can hold a collinear order against a small gain.", "The Curie–Weiss temperature is much rougher than an ordering temperature, and can have the wrong sign where couplings compete.", "A coupling's neighbours are the number of such pairs that an atom of its first site has, on average.", "With the same couplings, quantum spins S would have mean-field and Curie–Weiss temperatures (S + 1)/S times as large as these classical ones.", "With a U the couplings and magnons may still be too strong. Classical spins order too low, which can hide that in the temperature.", "The remaining notes are on the crystal's structure and ground state.", "In our tests on oxides, the gap in r²SCAN with a U missed measured ones by 0.5 eV on average, and was about as often too wide as too narrow.", "r²SCAN+U+rVV10 can choose the wrong magnetic order, or give one to a crystal that really has none."], "caution": "Some of these results are doubtful; see the notes after them.", "structure": {"cell": {"a": 7.067, "b": 6.795, "c": 8.318, "beta": 120.32}, "sites": [["Co", "2a", 0, 0, 0], ["H", "4e", 0.1178, 0.2149, 0.3746], ["H", "4e", 0.2089, 0.161, 0.5853], ["H", "4e", 0.5051, 0.0287, 0.2371], ["Se", "4e", 0.333, 0.7355, 0.39], ["O", "4e", 0.0795, 0.6794, 0.3447], ["O", "4e", 0.2008, 0.2324, 0.0034], ["O", "4e", 0.2896, 0.5669, 0.7545], ["O", "4e", 0.3451, 0.5452, 0.2441]], "relaxed_in": "r²SCAN+U+rVV10 (U = 2.3 eV on Co)", "starting_structure": "a calculated one from the Materials Project"}, "values": {"curie_temperature_K": null, "mean_field_temperature_K": null, "curie_weiss_temperature_K": 3.5, "model_keeps_the_order": false, "magnon_bandwidth_meV": null, "mean_spins_with_what_they_induce_μB": {"Co": 3.0}, "chief_couplings": [{"pair": "Co–Co", "distance_Å": 5.37, "neighbours": 4, "J_meV": 0.26}, {"pair": "Co–Co", "distance_Å": 6.79, "neighbours": 2, "J_meV": -0.02}, {"pair": "Co–Co", "distance_Å": 7.01, "neighbours": 4, "J_meV": -0.02}, {"pair": "Co–Co", "distance_Å": 7.07, "neighbours": 2, "J_meV": 0.01}, {"pair": "Co–Co", "distance_Å": 7.73, "neighbours": 2, "J_meV": 0.0}, {"pair": "Co–Co", "distance_Å": 8.32, "neighbours": 2, "J_meV": 0.0}]}, "ground_state": {"method": "r²SCAN+U+rVV10", "program": "dft", "energy_above_hull_meV_per_atom": 0, "magnetic_order": "ferromagnetic", "kind_of_order_is_decided_in_this_method": false}, "notes_on_the_results": {"notes": ["They are fitted to E = −Σ J e·e over pairs of unit vectors, so a positive J favours parallel spins. There are 6 couplings, out to 8.3 Å, which take in those of longer bonds. The fit misses the energies by 0.00 meV per spin, where those energies span 1.1 meV per spin. One of the orders lies 0.07 meV per spin below the calculated order.", "All of one atom's couplings add up to: Co +0.92 meV.", "Cooled in UppASD, the model ends in another collinear order, 0.07 meV per spin below this order. That gain is 14.1% of the cooled state's energy. In that state the Co–Co pairs at 7.01 Å that are parallel in this order have a mean cosine of −1.00, and the Co–Co pairs at 7.07 Å that are parallel in this order have a mean cosine of −1.00.", "In a classical Monte Carlo (UppASD) the cooled state orders at 2.6 K, against 4.1 K in mean field. Since that state isn't the collinear order that was calculated, neither of its temperatures is given as a value.", "The remaining notes are on the crystal's structure and ground state.", "The magnetic order is undecided, since the lowest states are too close to rank with confidence.", "The gap depends on the order: in r²SCAN+U+rVV10 and on the same k-points, another state, with opposed spins and no net moment, has a gap that is 0.17 eV wider."]}, "run_times": {"this_property": ["r²SCAN+U+rVV10 single point, 17 runs (spin-polarised): from 14 s (34 atoms, 30 k-points) to 61 s (68 atoms, 20 k-points) on 16 vCPUs (AMD EPYC), summing to 7.5 min.", "UppASD, classical Heisenberg Monte Carlo temperature scan with the model's ground state (2 spins and 16 couplings per cell, supercells of some thousands of spins): 28 s on 16 vCPUs (AMD EPYC).", "Together these used 2.1 vCPU-hours."]}}